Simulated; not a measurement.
{"formula": "ZrSeS", "space_group": "P3m1", "property": "a calculation that gave no result", "of": "relaxed structure and ground state", "method": {"name": "AM05", "program": "VASP 6.6.1", "in_general": "The crystal is relaxed with density functional theory in VASP, a plane-wave PAW code, using AM05, a GGA functional, with spin. DFT starts from a learned potential's guess (PET-MAD or PET-OMat) where that lies near the starting structure, and from the starting structure too where the guess goes far. A few collinear magnetic orders are tried wherever a moment survives, and the relaxation keeps the starting symmetry unless such an order lowers it. All this is at 0 K, for perfectly ordered crystals, without zero-point energy, spin–orbit coupling, a Hubbard U or long-range dispersion forces. VASP gives the energies, forces and stresses, and our own optimiser moves the atoms and the cell, with the stress corrected for the finite cutoff.", "caveats": ["Real crystals have S and Se mixed at random. This is an ordered model, with S on one side of each layer and Se on the other."]}, "notes": ["Its times may leave out other runs that it had begun."], "structure": {"relaxed_in": null, "starting_structure": "a calculated one from the Materials Project", "before_relaxation": {"space_group": "P3m1", "cell": {"a": 3.75, "c": 6.235}, "sites": [["Zr", "1a", 0, 0, 0], ["Se", "1b", "1/3", "2/3", 0.2591], ["S", "1c", "2/3", "1/3", 0.7784]]}}, "notes_on_the_results": {"notes": ["The electrons did not reach self-consistency."]}, "run_times": {"this_calculation": ["VASP, AM05 single point, with its SCF unconverged, 2 runs (3 atoms, 75 k-points, spin-polarised, light settings): 2.6 min each on 16 vCPUs (Intel Xeon).", "VASP, check of an input that wasn't run, unfinished: 2 s on 16 vCPUs (Intel Xeon).", "Together these used 84 vCPU-minutes."]}}